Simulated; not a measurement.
{"formula": "BiInTaO6", "space_group": "P4_2nm", "property": "lattice thermal conductivity", "of": {"temperature_K": 300}, "method": {"name": "harmonic phonons by finite displacements in r²SCAN", "program": "Our DFT code for the forces and phonopy 4.13 for the interpolation, with our own scripts for the force constants and sums", "known_error": "In our tests of r²SCAN, 11 of 136 crystals with a measured structure had an imaginary mode, and in 7 crystals whose lowest mode was at 20i to 73i cm⁻¹, VASP's lay within 9 cm⁻¹ of it."}, "notes": ["The electrons are smeared by 0.15 eV, which weakens any anomaly that comes from the Fermi surface.", "In a metal an imaginary mode can depend on the functional: in our test on a compound without moments, one of about 70i cm⁻¹ in r²SCAN was a real 75 in PBEsol.", "The k-points can move a metal's low modes far: in our tests a denser mesh raised one by half in one metal, and made a large imaginary one real in another.", "The vibrations are calculated without spin–orbit coupling, which can shift them with such heavy atoms."], "caution": "Some of these results are doubtful; see the notes after them.", "values": {"conductivity_W_per_m_K": null}, "structure": {"cell": {"a": 4.886, "c": 9.988}, "sites": [["Bi", "2a", 0, 0, 0], ["In", "2a", 0, 0, 0.3275], ["Ta", "2a", 0, 0, 0.667], ["O", "4c", 0.1814, 0.1814, 0.5045], ["O", "4c", 0.1923, 0.1923, 0.8088], ["O", "4c", 0.2103, 0.2103, 0.1648]], "relaxed_in": "r²SCAN", "starting_structure": "a calculated one from the Alexandria database"}, "ground_state": {"method": "r²SCAN", "program": "our DFT code", "energy_above_hull_meV_per_atom": 99, "magnetic_order": "none"}, "notes_on_the_results": {"notes": ["No conductivity was calculated, since the Boltzmann equation needs every phonon to be real.", "The imaginary modes weren't calculated again with more k-points, although too few can make one where the bands are steep.", "There are imaginary modes at 3 of the 6 wavevectors that were calculated. The lowest calculated mode is 423i cm⁻¹ at X. It has 95% of its kinetic energy on O. O moves furthest. So the crystal, as calculated, would distort at 0 K.", "The remaining notes are on the crystal's structure and ground state.", "By the formula's charges, its Bi has a partly filled s shell, so in the real crystal those ions may split into two valences and open a gap. In our tests BaBiO₃, SrBiO₃ and BiO₂ were metals with one Bi site, but had gaps in lower forms with two."]}, "run_times": {"this_property": ["Our DFT code, r²SCAN single point (18 atoms, 256 k-points): 45 s on 4 vCPUs (AMD EPYC).", "Our DFT code, r²SCAN single point, 73 runs: from 19 s (18 atoms, 256 k-points) to 85 s (36 atoms, 128 k-points) on 16 vCPUs, summing to 59 min.", "phonopy, phonon spectrum and thermal properties from given force constants (18 atoms): 2 s on 4 vCPUs (Intel Xeon).", "phonopy, phonon density of states from given force constants (18 atoms): 1 s on 4 vCPUs (Intel Xeon).", "Together these used 16 vCPU-hours."]}}